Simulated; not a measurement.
{"formula": "SnN2S2", "space_group": "C2/m", "property": "refractive index and optical absorption", "method": {"name": "r²SCAN+rVV10 by independent particles, moved to HSE06's gap, without excitons, local fields, phonons or spin–orbit coupling", "program": "dft", "known_error": "In our tests on 54 crystals with direct gaps over 1.2 eV, it missed the refractive index measured below the gap by 3% on average, while Abbe numbers were about a quarter too high, and absorption near the edge was often only half the measured."}, "notes": ["Local fields would lower the index and the absorption most for light polarised perpendicular to its layers. In our tests on four layered semiconductors, that index less the one within the layers was 0.2 to 0.6 too high, so a large birefringence may be half the real one, and a small one many times too small or of the wrong sign.", "The onsets share the error of HSE06's gap. In our tests on 150 semiconductors to which it gave 1 to 4 eV, HSE06 missed the measured gap by 0.3 eV on average, and was up to about 1 eV too narrow in ionic ones.", "Coordinates of k are in the reciprocal axes of the conventional cell.", "The remaining notes are on the crystal's structure and ground state.", "The gap in r²SCAN+rVV10 is typically 20 to 30% too narrow, by our tests."], "caution": "Some of these results are doubtful; see the notes after them.", "values": {"refractive_index_at_long_wavelengths": 2.2, "electronic_permittivity": 4.83, "refractive_index_at_589_nm": 2.31, "refractive_index_at_589_nm_by_polarisation": {"nearly perpendicular to the ab plane": 2.17, "along b": 2.36, "at 7° from a": 2.39}, "birefringence_at_long_wavelengths": 0.175, "birefringence_at_589_nm": 0.218, "abbe_number": null, "onset_of_direct_absorption_at_1_per_μm_eV": 3.01, "onset_above_band_gap_eV": 0.53, "onset_of_direct_absorption_at_10_per_μm_eV": 4.08, "direct_absorption_at_589_nm_per_μm": 0, "efficiency_of_an_ideal_solar_cell_0.5_μm_thick_by_direct_absorption_percent": 4.2}, "structure": {"cell": {"a": 6.34, "b": 3.655, "c": 9.993, "beta": 107.83}, "sites": [["Sn", "2a", 0, 0, 0], ["N", "4i", 0.0787, 0, 0.5425], ["S", "4i", 0.4075, 0, 0.1539]], "relaxed_in": "r²SCAN+rVV10", "starting_structure": "a calculated one from the Alexandria database"}, "ground_state": {"method": "r²SCAN+rVV10", "program": "dft", "energy_above_hull_meV_per_atom": 11, "magnetic_order": "none"}, "notes_on_the_results": {"notes": ["Every transition is moved up by 0.55 eV, which makes the least direct gap 2.77 eV, as in HSE06. The band gap in HSE06 is 2.48 eV, and without phonons nothing is absorbed between the two.", "The transition across r²SCAN+rVV10's least direct gap, at the zone-boundary point k = (0.5, 0.5, 0), is forbidden or nearly so: its Kane energy 2|p|²/m is under 0.01 eV. The first transition at that point whose mean Kane energy is 1 eV or more lies 1.75 eV higher.", "Some polarisation reaches 1 per μm at 2.93 eV, and at 3.72 eV all of them do, a spread of 0.79 eV. The first polarisation lies at 3° from b and the last perpendicular to the ab plane, 90° apart.", "Up to 10 eV, the mean ε₂, smoothed, has peaks of 9.7 at 5.1 eV, 9.1 at 6.4 eV and 9.5 at 8.1 eV.", "The mean index rises by 0.0935 from 656 to 486 nm, for an Abbe number of 14.0, which doesn't count, since with phonons the crystal would absorb some of that light across its indirect gap.", "Sunlight (AM1.5G) offers 6.4 mA/cm² above the band gap of 2.48 eV, of which a film 500 nm thick on a mirror, with no reflection at its front, absorbs 2.1 by direct transitions. With only the radiative loss of a perfect absorber with that gap, a film's efficiency would be 4.2%.", "The remaining notes are on the crystal's structure and ground state.", "The crystal's relaxation began in space group P-1 with 5 atoms in the primitive cell, and ended within 0.03 Å of the higher symmetry of space group C2/m."]}, "run_times": {"this_property": ["HSE06 single point with band energies (5 atoms, 112 k-points, bands at 9 k-points): 16 s on 16 vCPUs (AMD EPYC).", "r²SCAN+rVV10 single point with independent-particle optics, 2 runs (5 atoms, 160 k-points): 11 s (1 k-point for the optics, 10 empty bands) and 11 min (22 empty bands) on 4 vCPUs (AMD EPYC).", "Together these used 50 vCPU-minutes."]}}